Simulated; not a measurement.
{"formula": "HfZr4Fe5", "space_group": "P4/mmm", "property": "magnetic ground state among collinear orders", "method": {"name": "r²SCAN", "program": "dft", "known_error": "On metals of V to Ni other than oxides and halides in our tests, it told rightly whether a magnet has a net moment or is an antiferromagnet in 82 of 96, made strong magnets' net moments 14% too large on average, and gave moments to 13 of 22 that have no magnetic order. Its competing phases and elements may have used any of our builds. Put on one zero, their energies agreed within 0.13 meV per atom in nine of ten, but about one magnetic run in fifty ended in another state."}, "notes": ["The moments are spins alone, and a site's is that within a sphere whose radius is about 0.4 of its atom's shortest bond.", "A label such as Fe1 counts that element's sites, in the structure's order.", "The values with spin–orbit coupling rest on a further run, with no atom moved and the spins started along c. All the others leave it out.", "r²SCAN puts the magnetic metals Cr, Fe and Co too low in energy beside many of their compounds, so one that has been made can seem unstable, most of all where that element is among its competing phases.", "Plain r²SCAN's moments in the antiferromagnetic metals that we tested were about right where the measured ones are large, but 1 to 2 μB too high where those are about 2 μB or less. Plain r²SCAN also gives moments, small or large, to many metals that have no magnetic order."], "caution": "Some of these results are doubtful; see the notes after them.", "structure": {"cell": {"a": 3.19, "c": 15.711}, "sites": [["Hf", "1a", 0, 0, 0], ["Zr", "2g", 0, 0, 0.1987], ["Zr", "2g", 0, 0, 0.3996], ["Fe", "1d", 0.5, 0.5, 0.5], ["Fe", "2h", 0.5, 0.5, 0.0984], ["Fe", "2h", 0.5, 0.5, 0.2992]], "relaxed_in": "r²SCAN", "starting_structure": "a calculated one from the Alexandria database"}, "values": {"magnetic_order": "antiferromagnetic", "kind_of_order_is_decided_in_this_method": true, "net_moment_μB_per_formula_unit": 0.0, "site_moments_μB": {"Fe1": [1.44, -1.44], "Fe2": [1.31, -1.31], "Fe3": [1.42, -1.42]}, "with_spin_orbit": {"sizes_of_spin_moments_μB": {"Fe": {"from": 1.33, "to": 1.45}}}, "without_it_on_the_same_k_points": {"sizes_of_spin_moments_μB": {"Fe": {"from": 1.33, "to": 1.46}}}, "list_of_orders": [{"order": "the ground state's order (spins opposed in all of the Fe2–Fe2 pairs at 3.09 Å, all of the Fe2–Fe3 pairs at 3.15 Å, all of the Fe1–Fe3 pairs at 3.15 Å and none of the Fe1–Fe1 pairs at 3.19 Å)", "energy_meV_per_magnetic_atom": -41}, {"order": "spins opposed in none of the Fe2–Fe2 pairs at 3.09 Å, all of the Fe2–Fe3 pairs at 3.15 Å, all of the Fe1–Fe3 pairs at 3.15 Å and none of the Fe1–Fe1 pairs at 3.19 Å", "energy_meV_per_magnetic_atom": -31}, {"order": "spins opposed in none of the Fe2–Fe2 pairs at 3.09 Å, none of the Fe2–Fe3 pairs at 3.15 Å, all of the Fe1–Fe3 pairs at 3.15 Å and none of the Fe1–Fe1 pairs at 3.19 Å", "energy_meV_per_magnetic_atom": -9.0}, {"order": "parallel spins on Fe1, Fe2 and Fe3 with Zr1 and Zr2 opposed (1.7 μB on Fe)", "energy_meV_per_magnetic_atom": 0}]}, "ground_state": {"method": "r²SCAN", "program": "dft", "energy_above_hull_meV_per_atom": 118}, "notes_on_the_results": {"notes": ["By their coarse meshes of k-points, the list's energies can be several meV off.", "Spins are opposed in all of the Fe2–Fe2 pairs at 3.09 Å and in all of the Fe2–Fe3 pairs at 3.15 Å. The spins form alternating (001) layers, 3.2 Å apart.", "This is the lowest state found from 45 collinear starts. The list's distances and energies, per Fe, are from rougher runs with fewer k-points, on one structure close to the final one. With the two compared states relaxed and with the full k-points, this state lies 22 meV per Fe below the state whose large Fe spins are parallel. The list leaves out further states, from −7.3 up."]}}